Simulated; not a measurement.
{"material": "amorphous Ta₀.₉Be₀.₁O₂.₃₅ on GaN", "family": "amorphous insulators on GaN and silicon carbide", "design": {"channel": "GaN", "host": "Ta", "guest": "Be", "share": 0.1, "nitrogen": 0}, "what": "one periodic stack of amorphous Ta₀.₉Be₀.₁O₂.₃₅ and GaN(0001), with two interfaces", "formula": "Be3Ga120Ta28H18N120O82", "method": "Quenched from the melt with the learned potential PET-MAD, and partly relaxed in r²SCAN with the channel's inner planes held. The barriers use this stack's line-up, HSE06 edges for the channel, and dielectric-dependent PBE0 edges for the vibrating glass. The channel is two mirrored halves, whose backs are capped with hydrogen and face each other across a gap.", "check_against_measurements": {"summary": "Barriers for holes were compared with 18 photoemission values from three groups, mostly of simple oxides on GaN. A change of insulator within one group's values was 0.63 eV off, against 1.03 eV for predicting no change, but among the metal oxides alone it was hardly better than predicting no change. Barriers for electrons failed the same check (1.6 eV off, no better than no change), and oxynitrides, the interface's own dipole and the other properties are unchecked.", "properties": {"barrier for holes": {"bar": "missed, with an error in a change of 0.63 eV, where 0.5 was allowed and predicting no change gives 1.03", "least_change_taken_as_resolved": "0.65 eV"}}, "failed": {"barrier for electrons": "an error in a change of 1.63 eV, against a bar of 0.50 and 1.60 for predicting no change"}}, "known_limit": "Against 12 measured cases on GaN and SiC, ten of this method's conduction edges were within about 0.8 eV, as often high as low. MgO's was about 3 eV too low, and that of an oxide of Al and Ti 1.5 eV too high. So a change in the barrier for electrons between insulators was no better than predicting none.", "caveats": ["By our own rule, a cell is partly crystallised if its cations' strongest Bragg peak is over half a perfect crystal's. Glassy ones have 0.15 to 0.4 of it, and some lie between.", "The hybrid's gaps of these glasses can miss those of real films by about 2 eV either way. Silica's is 9.9 eV against a measured 8.9 (Afanas'ev and Stesmans, 2000), and MgO's barriers on GaN are 2.3 eV for holes and 0.1 for electrons, against a measured 1.2 and 2.8 (Supardan and colleagues, 2019)."], "against_photoemission": "This very pair wasn't compared. In the check's Ta₂O₅ on GaN, the insulator's conduction edge over the channel's valence edge is 0.78 eV above one group's measured value, and the barrier for holes is 0.44 eV above one group's measured value. This design may miss by another amount.", "quench_ps": 13.8, "partly_crystallised": false, "strongest_bragg_peak_of_the_cations": 0.367, "barriers_ev": {"electrons": 1.115, "holes": 1.196}, "r2scan_gap_at_one_k_point_ev": 2.386, "largest_force_left_ev_angstrom": 0.079, "structure_from_learned_potential": {"lattice_angstrom": [[9.567, 5.524, 0.0], [-9.567, 5.524, 0.0], [0.0, 0.0, 45.73]], "sites_fractional": [["Ga", 0.0013, 0.5014, 0.6112], ["Ga", 0.1672, 0.8338, 0.6131], ["Ga", 0.0007, 0.9997, 0.6155], ["Ga", 0.17, 0.3387, 0.6149], ["Ga", 0.3317, 0.6673, 0.612], ["Ga", 0.3392, 0.1663, 0.615], ["Ga", 0.4981, 0.5017, 0.6131], ["Ga", 0.6684, 0.84, 0.6135], ["Ga", 0.4995, 0.9929, 0.6136], ["Ga", 0.6699, 0.3364, 0.6129], ["Ga", 0.8328, 0.668, 0.6122], ["Ga", 0.8403, 0.1691, 0.6133], ["N", 0.1664, 0.6694, 0.5985], ["N", 0.3348, 0.9992, 0.5996], ["N", 0.1709, 0.1687, 0.6023], ["N", 0.3323, 0.5011, 0.5985], ["N", 0.5002, 0.8297, 0.598], ["N", 0.5011, 0.3354, 0.5998], ["N", 0.6662, 0.6699, 0.6003], ["N", 0.8381, 0.0025, 0.5988], ["N", 0.6681, 0.1648, 0.6011], ["N", 0.8335, 0.5019, 0.5987], ["N", 0.0026, 0.8356, 0.5995], ["N", 0.0035, 0.3344, 0.5984], ["Ga", 0.1669, 0.6674, 0.5563], ["Ga", 0.3335, 0.9999, 0.557], ["Ga", 0.1671, 0.167, 0.5582], ["Ga", 0.3326, 0.4998, 0.5566], ["Ga", 0.5003, 0.8327, 0.5562], ["Ga", 0.4996, 0.3334, 0.5571], ["Ga", 0.6662, 0.6674, 0.5571], ["Ga", 0.8343, 0.0003, 0.5568], ["Ga", 0.6671, 0.1659, 0.5574], ["Ga", 0.8332, 0.5002, 0.5563], ["Ga", 0.0008, 0.8343, 0.5569], ["Ga", 0.0008, 0.3329, 0.5564], ["N", 0.0, 0.5, 0.5428], ["N", 0.1667, 0.8333, 0.5428], ["N", 0.0, 0.0, 0.5428], ["N", 0.1667, 0.3333, 0.5428], ["N", 0.3333, 0.6667, 0.5428], ["N", 0.3333, 0.1667, 0.5428], ["N", 0.5, 0.5, 0.5428], ["N", 0.6667, 0.8333, 0.5428], ["N", 0.5, 0.0, 0.5428], ["N", 0.6667, 0.3333, 0.5428], ["N", 0.8333, 0.6667, 0.5428], ["N", 0.8333, 0.1667, 0.5428], ["Ga", 0.0, 0.5, 0.5], ["Ga", 0.1667, 0.8333, 0.5], ["Ga", 0.0, 0.0, 0.5], ["Ga", 0.1667, 0.3333, 0.5], ["Ga", 0.3333, 0.6667, 0.5], ["Ga", 0.3333, 0.1667, 0.5], ["Ga", 0.5, 0.5, 0.5], ["Ga", 0.6667, 0.8333, 0.5], ["Ga", 0.5, 0.0, 0.5], ["Ga", 0.6667, 0.3333, 0.5], ["Ga", 0.8333, 0.6667, 0.5], ["Ga", 0.8333, 0.1667, 0.5], ["N", 0.1667, 0.6667, 0.486], ["N", 0.3333, 1.0, 0.486], ["N", 0.1667, 0.1667, 0.486], ["N", 0.3333, 0.5, 0.486], ["N", 0.5, 0.8333, 0.486], ["N", 0.5, 0.3333, 0.486], ["N", 0.6667, 0.6667, 0.486], ["N", 0.8333, 1.0, 0.486], ["N", 0.6667, 0.1667, 0.486], ["N", 0.8333, 0.5, 0.486], ["N", 0.0, 0.8333, 0.486], ["N", 1.0, 0.3333, 0.486], ["Ga", 0.1667, 0.6667, 0.4432], ["Ga", 0.3333, 1.0, 0.4432], ["Ga", 0.1667, 0.1667, 0.4432], ["Ga", 0.3333, 0.5, 0.4432], ["Ga", 0.5, 0.8333, 0.4432], ["Ga", 0.5, 0.3333, 0.4432], ["Ga", 0.6667, 0.6667, 0.4432], ["Ga", 0.8333, 1.0, 0.4432], ["Ga", 0.6667, 0.1667, 0.4432], ["Ga", 0.8333, 0.5, 0.4432], ["Ga", 0.0, 0.8333, 0.4432], ["Ga", 1.0, 0.3333, 0.4432], ["N", 0.0, 0.5, 0.4292], ["N", 0.1667, 0.8333, 0.4292], ["N", 0.0, 0.0, 0.4292], ["N", 0.1667, 0.3333, 0.4292], ["N", 0.3333, 0.6667, 0.4292], ["N", 0.3333, 0.1667, 0.4292], ["N", 0.5, 0.5, 0.4292], ["N", 0.6667, 0.8333, 0.4292], ["N", 0.5, 0.0, 0.4292], ["N", 0.6667, 0.3333, 0.4292], ["N", 0.8333, 0.6667, 0.4292], ["N", 0.8333, 0.1667, 0.4292], ["Ga", 0.0, 0.5, 0.3864], ["Ga", 0.1667, 0.8333, 0.3864], ["Ga", 0.0, 0.0, 0.3864], ["Ga", 0.1667, 0.3333, 0.3864], ["Ga", 0.3333, 0.6667, 0.3864], ["Ga", 0.3333, 0.1667, 0.3864], ["Ga", 0.5, 0.5, 0.3864], ["Ga", 0.6667, 0.8333, 0.3864], ["Ga", 0.5, 0.0, 0.3864], ["Ga", 0.6667, 0.3333, 0.3864], ["Ga", 0.8333, 0.6667, 0.3864], ["Ga", 0.8333, 0.1667, 0.3864], ["N", 0.1667, 0.6667, 0.3724], ["N", 0.3333, 1.0, 0.3724], ["N", 0.1667, 0.1667, 0.3724], ["N", 0.3333, 0.5, 0.3724], ["N", 0.5, 0.8333, 0.3724], ["N", 0.5, 0.3333, 0.3724], ["N", 0.6667, 0.6667, 0.3724], ["N", 0.8333, 1.0, 0.3724], ["N", 0.6667, 0.1667, 0.3724], ["N", 0.8333, 0.5, 0.3724], ["N", 0.0, 0.8333, 0.3724], ["N", 1.0, 0.3333, 0.3724], ["H", 0.3333, 1.0, 0.3501], ["H", 0.1667, 0.1667, 0.3501], ["H", 0.3333, 0.5, 0.3501], ["H", 0.5, 0.8333, 0.3501], ["H", 0.6667, 0.6667, 0.3501], ["H", 0.6667, 0.1667, 0.3501], ["H", 0.8333, 0.5, 0.3501], ["H", 0.0, 0.8333, 0.3501], ["H", 1.0, 0.3333, 0.3501], ["Ga", 0.9996, 0.5043, 0.0004], ["Ga", 0.1653, 0.8321, 0.9988], ["Ga", 0.0005, 0.006, 0.0013], ["Ga", 0.1656, 0.3368, 0.0024], ["Ga", 0.3306, 0.6661, 0.9994], ["Ga", 0.3281, 0.1653, 0.9989], ["Ga", 0.5021, 0.5033, 0.9986], ["Ga", 0.667, 0.8361, 0.0015], ["Ga", 0.5017, 0.0032, 0.001], ["Ga", 0.6676, 0.3338, 0.9997], ["Ga", 0.8378, 0.6749, 0.9998], ["Ga", 0.8326, 0.1705, 0.0016], ["N", 0.1662, 0.6675, 0.0146], ["N", 0.3317, 0.0005, 0.0129], ["N", 0.1672, 0.1702, 0.0152], ["N", 0.3362, 0.503, 0.0138], ["N", 0.4974, 0.8329, 0.0135], ["N", 0.4985, 0.3329, 0.0121], ["N", 0.6684, 0.6691, 0.0137], ["N", 0.833, 0.0035, 0.0153], ["N", 0.6667, 0.1697, 0.0154], ["N", 0.8315, 0.5045, 0.0135], ["N", 0.0039, 0.8403, 0.0141], ["N", 0.9987, 0.3376, 0.0146], ["Ga", 0.1667, 0.6669, 0.0567], ["Ga", 0.3325, 0.9999, 0.0561], ["Ga", 0.167, 0.1668, 0.0572], ["Ga", 0.3345, 0.501, 0.0565], ["Ga", 0.4993, 0.833, 0.0566], ["Ga", 0.4997, 0.3331, 0.0558], ["Ga", 0.6671, 0.6666, 0.0565], ["Ga", 0.8337, 0.0006, 0.0573], ["Ga", 0.6668, 0.1673, 0.0573], ["Ga", 0.8331, 0.5006, 0.0564], ["Ga", 0.001, 0.8343, 0.0566], ["Ga", 0.9997, 0.334, 0.0571], ["N", 0.0, 0.5, 0.0708], ["N", 0.1667, 0.8333, 0.0708], ["N", 0.0, 0.0, 0.0708], ["N", 0.1667, 0.3333, 0.0708], ["N", 0.3333, 0.6667, 0.0708], ["N", 0.3333, 0.1667, 0.0708], ["N", 0.5, 0.5, 0.0708], ["N", 0.6667, 0.8333, 0.0708], ["N", 0.5, 0.0, 0.0708], ["N", 0.6667, 0.3333, 0.0708], ["N", 0.8333, 0.6667, 0.0708], ["N", 0.8333, 0.1667, 0.0708], ["Ga", 0.0, 0.5, 0.1136], ["Ga", 0.1667, 0.8333, 0.1136], ["Ga", 0.0, 0.0, 0.1136], ["Ga", 0.1667, 0.3333, 0.1136], ["Ga", 0.3333, 0.6667, 0.1136], ["Ga", 0.3333, 0.1667, 0.1136], ["Ga", 0.5, 0.5, 0.1136], ["Ga", 0.6667, 0.8333, 0.1136], ["Ga", 0.5, 0.0, 0.1136], ["Ga", 0.6667, 0.3333, 0.1136], ["Ga", 0.8333, 0.6667, 0.1136], ["Ga", 0.8333, 0.1667, 0.1136], ["N", 0.1667, 0.6667, 0.1276], ["N", 0.3333, 1.0, 0.1276], ["N", 0.1667, 0.1667, 0.1276], ["N", 0.3333, 0.5, 0.1276], ["N", 0.5, 0.8333, 0.1276], ["N", 0.5, 0.3333, 0.1276], ["N", 0.6667, 0.6667, 0.1276], ["N", 0.8333, 1.0, 0.1276], ["N", 0.6667, 0.1667, 0.1276], ["N", 0.8333, 0.5, 0.1276], ["N", 0.0, 0.8333, 0.1276], ["N", 1.0, 0.3333, 0.1276], ["Ga", 0.1667, 0.6667, 0.1704], ["Ga", 0.3333, 1.0, 0.1704], ["Ga", 0.1667, 0.1667, 0.1704], ["Ga", 0.3333, 0.5, 0.1704], ["Ga", 0.5, 0.8333, 0.1704], ["Ga", 0.5, 0.3333, 0.1704], ["Ga", 0.6667, 0.6667, 0.1704], ["Ga", 0.8333, 1.0, 0.1704], ["Ga", 0.6667, 0.1667, 0.1704], ["Ga", 0.8333, 0.5, 0.1704], ["Ga", 0.0, 0.8333, 0.1704], ["Ga", 1.0, 0.3333, 0.1704], ["N", 0.0, 0.5, 0.1844], ["N", 0.1667, 0.8333, 0.1844], ["N", 0.0, 0.0, 0.1844], ["N", 0.1667, 0.3333, 0.1844], ["N", 0.3333, 0.6667, 0.1844], ["N", 0.3333, 0.1667, 0.1844], ["N", 0.5, 0.5, 0.1844], ["N", 0.6667, 0.8333, 0.1844], ["N", 0.5, 0.0, 0.1844], ["N", 0.6667, 0.3333, 0.1844], ["N", 0.8333, 0.6667, 0.1844], ["N", 0.8333, 0.1667, 0.1844], ["Ga", 0.0, 0.5, 0.2272], ["Ga", 0.1667, 0.8333, 0.2272], ["Ga", 0.0, 0.0, 0.2272], ["Ga", 0.1667, 0.3333, 0.2272], ["Ga", 0.3333, 0.6667, 0.2272], ["Ga", 0.3333, 0.1667, 0.2272], ["Ga", 0.5, 0.5, 0.2272], ["Ga", 0.6667, 0.8333, 0.2272], ["Ga", 0.5, 0.0, 0.2272], ["Ga", 0.6667, 0.3333, 0.2272], ["Ga", 0.8333, 0.6667, 0.2272], ["Ga", 0.8333, 0.1667, 0.2272], ["N", 0.1667, 0.6667, 0.2412], ["N", 0.3333, 1.0, 0.2412], ["N", 0.1667, 0.1667, 0.2412], ["N", 0.3333, 0.5, 0.2412], ["N", 0.5, 0.8333, 0.2412], ["N", 0.5, 0.3333, 0.2412], ["N", 0.6667, 0.6667, 0.2412], ["N", 0.8333, 1.0, 0.2412], ["N", 0.6667, 0.1667, 0.2412], ["N", 0.8333, 0.5, 0.2412], ["N", 0.0, 0.8333, 0.2412], ["N", 1.0, 0.3333, 0.2412], ["H", 0.3333, 1.0, 0.2635], ["H", 0.1667, 0.1667, 0.2635], ["H", 0.3333, 0.5, 0.2635], ["H", 0.5, 0.8333, 0.2635], ["H", 0.6667, 0.6667, 0.2635], ["H", 0.6667, 0.1667, 0.2635], ["H", 0.8333, 0.5, 0.2635], ["H", 0.0, 0.8333, 0.2635], ["H", 1.0, 0.3333, 0.2635], ["O", 0.4834, 0.1017, 0.9088], ["Ta", 0.1759, 0.2095, 0.9379], ["O", 0.8358, 0.8744, 0.9129], ["O", 0.4792, 0.0355, 0.7764], ["Ta", 0.5158, 0.5124, 0.9177], ["O", 0.9898, 0.5094, 0.9598], ["O", 0.3001, 0.6487, 0.9593], ["Ta", 0.4886, 0.5621, 0.8559], ["O", 0.4642, 0.5113, 0.6523], ["O", 0.9744, 0.8804, 0.7081], ["O", 0.2963, 0.7725, 0.8079], ["O", 0.6198, 0.1164, 0.6878], ["Ta", 0.394, 0.9682, 0.8137], ["O", 0.1016, 0.0908, 0.8538], ["O", 0.9021, 0.7952, 0.8669], ["O", 0.8921, 0.1789, 0.6533], ["O", 0.9634, 0.6638, 0.755], ["Ta", 0.8248, 0.6516, 0.8366], ["O", 0.6885, 0.4833, 0.8096], ["O", 0.1806, 0.3795, 0.6552], ["O", 0.1045, 0.5215, 0.8525], ["O", 0.2817, 0.1504, 0.9592], ["Ta", 0.1965, 0.4576, 0.7399], ["Ta", 0.2927, 0.9792, 0.8939], ["O", 0.2763, 0.8088, 0.9076], ["O", 0.4165, 0.1174, 0.7213], ["O", 0.3668, 0.8608, 0.698], ["Ta", 0.3641, 0.2756, 0.7301], ["O", 0.6634, 0.3394, 0.6528], ["O", 0.5161, 0.3562, 0.7028], ["O", 0.871, 0.3652, 0.7018], ["Ta", 0.6412, 0.1547, 0.9326], ["O", 0.2397, 0.8135, 0.7512], ["O", 0.7207, 0.5937, 0.9153], ["O", 0.3768, 0.622, 0.8364], ["Ta", 0.9998, 0.3508, 0.676], ["O", 0.7097, 0.0482, 0.9134], ["O", 0.9868, 0.634, 0.9086], ["O", 0.9948, 0.0416, 0.9612], ["O", 0.9508, 0.7539, 0.8084], ["Be", 0.848, 0.4121, 0.9452], ["O", 0.7274, 0.3854, 0.7542], ["O", 0.536, 0.4468, 0.8793], ["O", 0.2028, 0.3008, 0.7572], ["O", 0.3263, 0.1701, 0.8812], ["O", 0.1062, 0.9335, 0.906], ["Ta", 0.95, 0.988, 0.8772], ["Ta", 0.901, 0.7381, 0.9211], ["O", 0.2178, 0.9441, 0.7981], ["Ta", 0.5308, 0.2212, 0.679], ["O", 0.3281, 0.3546, 0.9176], ["Ta", 0.3024, 0.1907, 0.8419], ["Ta", 0.2008, 0.5591, 0.8171], ["O", 0.4642, 0.9308, 0.6515], ["O", 0.5305, 0.0364, 0.9617], ["O", 0.1547, 0.3268, 0.9621], ["O", 0.0146, 0.133, 0.9094], ["Ta", 0.0674, 0.1929, 0.7887], ["O", 0.1633, 0.8218, 0.6556], ["Ta", 0.99, 0.7772, 0.6771], ["Be", 0.3141, 0.8176, 0.6652], ["O", 0.9915, 0.4763, 0.6503], ["Ta", 0.8969, 0.4906, 0.7337], ["O", 0.8595, 0.2791, 0.8615], ["Ta", 0.5865, 0.9251, 0.687], ["Ta", 0.3556, 0.5503, 0.6771], ["O", 0.6922, 0.8652, 0.9618], ["Ta", 0.1693, 0.6598, 0.9359], ["O", 0.8213, 0.1646, 0.9608], ["O", 0.361, 0.3772, 0.8381], ["O", 0.6971, 0.3277, 0.9595], ["O", 0.8148, 0.0104, 0.8586], ["O", 0.5729, 0.9373, 0.7303], ["O", 0.8054, 0.9951, 0.698], ["O", 0.6587, 0.6727, 0.8379], ["O", 0.9634, 0.0568, 0.757], ["O", 0.3062, 0.6672, 0.6525], ["O", 0.9725, 0.9738, 0.6553], ["Ta", 0.1069, 0.757, 0.7836], ["O", 0.2995, 0.9573, 0.8536], ["O", 0.887, 0.1246, 0.8068], ["O", 0.1776, 0.5211, 0.7005], ["O", 0.8803, 0.7214, 0.9605], ["O", 0.8418, 0.6826, 0.6523], ["O", 0.0543, 0.582, 0.7999], ["O", 0.1917, 0.1322, 0.7162], ["O", 0.0374, 0.2469, 0.7079], ["Ta", 0.4118, 0.9525, 0.7358], ["O", 0.8665, 0.5346, 0.8579], ["O", 0.3777, 0.1503, 0.6542], ["O", 0.4854, 0.6366, 0.8947], ["O", 0.501, 0.7219, 0.6914], ["O", 0.4537, 0.186, 0.8201], ["O", 0.5193, 0.5227, 0.9588], ["O", 0.9555, 0.6283, 0.7005], ["O", 0.1079, 0.4976, 0.9089], ["O", 0.1838, 0.1451, 0.8049], ["O", 0.4547, 0.299, 0.7662], ["Be", 0.8478, 0.0042, 0.6635], ["O", 0.2834, 0.579, 0.7694], ["Ta", 0.7661, 0.135, 0.8344], ["Ta", 0.9582, 0.4585, 0.8831], ["Ta", 0.6155, 0.3182, 0.7903], ["O", 0.5693, 0.0056, 0.8338], ["O", 0.0161, 0.4329, 0.7501], ["O", 0.1556, 0.7952, 0.9594], ["O", 0.3482, 0.4433, 0.7153], ["Ta", 0.8235, 0.0099, 0.94], ["O", 0.7242, 0.2486, 0.8073], ["Ta", 0.9856, 0.0572, 0.7172], ["O", 0.1273, 0.3692, 0.8066], ["O", 0.8156, 0.3445, 0.914], ["O", 0.6913, 0.9089, 0.6515]]}, "structure_after_r2scan": {"lattice_angstrom": [[9.567, 5.524, 0.0], [-9.567, 5.524, 0.0], [0.0, 0.0, 45.73]], "sites_fractional": [["Ga", 0.0025, 0.5056, 0.6124], ["Ga", 0.1682, 0.8353, 0.6138], ["Ga", 0.0034, 0.0091, 0.6168], ["Ga", 0.1719, 0.3425, 0.6142], ["Ga", 0.3324, 0.6693, 0.6121], ["Ga", 0.3412, 0.1692, 0.615], ["Ga", 0.4995, 0.5043, 0.613], ["Ga", 0.6692, 0.8437, 0.6131], ["Ga", 0.499, 0.9939, 0.6144], ["Ga", 0.6702, 0.3393, 0.613], ["Ga", 0.8349, 0.672, 0.6125], ["Ga", 0.8382, 0.1733, 0.6117], ["N", 0.167, 0.6714, 0.5986], ["N", 0.3348, 0.0007, 0.6001], ["N", 0.1735, 0.1728, 0.6022], ["N", 0.3348, 0.5047, 0.5983], ["N", 0.5004, 0.8324, 0.5981], ["N", 0.5023, 0.3382, 0.5998], ["N", 0.6682, 0.6732, 0.6005], ["N", 0.8403, 0.0068, 0.5988], ["N", 0.6656, 0.1668, 0.6008], ["N", 0.8351, 0.5053, 0.599], ["N", 0.0044, 0.8423, 0.6008], ["N", 0.0046, 0.3396, 0.5986], ["Ga", 0.1668, 0.6675, 0.5564], ["Ga", 0.3335, 0.9999, 0.5573], ["Ga", 0.1674, 0.1673, 0.5582], ["Ga", 0.3331, 0.5005, 0.5564], ["Ga", 0.5001, 0.8331, 0.5563], ["Ga", 0.4998, 0.3337, 0.557], ["Ga", 0.6665, 0.6677, 0.5571], ["Ga", 0.8349, 0.0007, 0.5567], ["Ga", 0.666, 0.1659, 0.5573], ["Ga", 0.8337, 0.5006, 0.5565], ["Ga", 0.0014, 0.8357, 0.5575], ["Ga", 0.0012, 0.3344, 0.5565], ["N", 0.0, 0.5, 0.5428], ["N", 0.1667, 0.8333, 0.5428], ["N", 0.0, 0.0, 0.5428], ["N", 0.1667, 0.3333, 0.5428], ["N", 0.3333, 0.6667, 0.5428], ["N", 0.3333, 0.1667, 0.5428], ["N", 0.5, 0.5, 0.5428], ["N", 0.6667, 0.8333, 0.5428], ["N", 0.5, 0.0, 0.5428], ["N", 0.6667, 0.3333, 0.5428], ["N", 0.8333, 0.6667, 0.5428], ["N", 0.8333, 0.1667, 0.5428], ["Ga", 0.0, 0.5, 0.5], ["Ga", 0.1667, 0.8333, 0.5], ["Ga", 0.0, 0.0, 0.5], ["Ga", 0.1667, 0.3333, 0.5], ["Ga", 0.3333, 0.6667, 0.5], ["Ga", 0.3333, 0.1667, 0.5], ["Ga", 0.5, 0.5, 0.5], ["Ga", 0.6667, 0.8333, 0.5], ["Ga", 0.5, 0.0, 0.5], ["Ga", 0.6667, 0.3333, 0.5], ["Ga", 0.8333, 0.6667, 0.5], ["Ga", 0.8333, 0.1667, 0.5], ["N", 0.1667, 0.6667, 0.486], ["N", 0.3333, 1.0, 0.486], ["N", 0.1667, 0.1667, 0.486], ["N", 0.3333, 0.5, 0.486], ["N", 0.5, 0.8333, 0.486], ["N", 0.5, 0.3333, 0.486], ["N", 0.6667, 0.6667, 0.486], ["N", 0.8333, 1.0, 0.486], ["N", 0.6667, 0.1667, 0.486], ["N", 0.8333, 0.5, 0.486], ["N", 0.0, 0.8333, 0.486], ["N", 1.0, 0.3333, 0.486], ["Ga", 0.1667, 0.6667, 0.4432], ["Ga", 0.3333, 1.0, 0.4432], ["Ga", 0.1667, 0.1667, 0.4432], ["Ga", 0.3333, 0.5, 0.4432], ["Ga", 0.5, 0.8333, 0.4432], ["Ga", 0.5, 0.3333, 0.4432], ["Ga", 0.6667, 0.6667, 0.4432], ["Ga", 0.8333, 1.0, 0.4432], ["Ga", 0.6667, 0.1667, 0.4432], ["Ga", 0.8333, 0.5, 0.4432], ["Ga", 0.0, 0.8333, 0.4432], ["Ga", 1.0, 0.3333, 0.4432], ["N", 0.0, 0.5, 0.4292], ["N", 0.1667, 0.8333, 0.4292], ["N", 0.0, 0.0, 0.4292], ["N", 0.1667, 0.3333, 0.4292], ["N", 0.3333, 0.6667, 0.4292], ["N", 0.3333, 0.1667, 0.4292], ["N", 0.5, 0.5, 0.4292], ["N", 0.6667, 0.8333, 0.4292], ["N", 0.5, 0.0, 0.4292], ["N", 0.6667, 0.3333, 0.4292], ["N", 0.8333, 0.6667, 0.4292], ["N", 0.8333, 0.1667, 0.4292], ["Ga", 0.0, 0.5, 0.3864], ["Ga", 0.1667, 0.8333, 0.3864], ["Ga", 0.0, 0.0, 0.3864], ["Ga", 0.1667, 0.3333, 0.3864], ["Ga", 0.3333, 0.6667, 0.3864], ["Ga", 0.3333, 0.1667, 0.3864], ["Ga", 0.5, 0.5, 0.3864], ["Ga", 0.6667, 0.8333, 0.3864], ["Ga", 0.5, 0.0, 0.3864], ["Ga", 0.6667, 0.3333, 0.3864], ["Ga", 0.8333, 0.6667, 0.3864], ["Ga", 0.8333, 0.1667, 0.3864], ["N", 0.1667, 0.6667, 0.3724], ["N", 0.3333, 1.0, 0.3724], ["N", 0.1667, 0.1667, 0.3724], ["N", 0.3333, 0.5, 0.3724], ["N", 0.5, 0.8333, 0.3724], ["N", 0.5, 0.3333, 0.3724], ["N", 0.6667, 0.6667, 0.3724], ["N", 0.8333, 1.0, 0.3724], ["N", 0.6667, 0.1667, 0.3724], ["N", 0.8333, 0.5, 0.3724], ["N", 0.0, 0.8333, 0.3724], ["N", 1.0, 0.3333, 0.3724], ["H", 0.3333, 1.0, 0.3501], ["H", 0.1667, 0.1667, 0.3501], ["H", 0.3333, 0.5, 0.3501], ["H", 0.5, 0.8333, 0.3501], ["H", 0.6667, 0.6667, 0.3501], ["H", 0.6667, 0.1667, 0.3501], ["H", 0.8333, 0.5, 0.3501], ["H", 0.0, 0.8333, 0.3501], ["H", 1.0, 0.3333, 0.3501], ["Ga", 0.9988, 0.4987, 0.0008], ["Ga", 0.1622, 0.8262, 0.9995], ["Ga", 0.997, 0.998, 0.0016], ["Ga", 0.1644, 0.3282, 0.9999], ["Ga", 0.3286, 0.6614, 0.9997], ["Ga", 0.3259, 0.1566, 0.9998], ["Ga", 0.4972, 0.495, 0.9961], ["Ga", 0.6641, 0.829, 0.0012], ["Ga", 0.4999, 0.9977, 0.0012], ["Ga", 0.6677, 0.3285, 0.9999], ["Ga", 0.8333, 0.6658, 0.0002], ["Ga", 0.831, 0.1629, 0.0011], ["N", 0.1646, 0.6622, 0.0151], ["N", 0.3303, 0.9932, 0.0137], ["N", 0.1646, 0.1633, 0.0151], ["N", 0.3331, 0.4958, 0.0127], ["N", 0.4964, 0.8282, 0.0136], ["N", 0.4973, 0.3276, 0.0114], ["N", 0.6625, 0.6599, 0.0129], ["N", 0.8301, 0.9966, 0.0152], ["N", 0.6664, 0.1643, 0.0153], ["N", 0.8308, 0.4983, 0.014], ["N", 0.9987, 0.832, 0.0141], ["N", 0.9987, 0.3304, 0.0137], ["Ga", 0.1667, 0.6663, 0.057], ["Ga", 0.3326, 0.9989, 0.0565], ["Ga", 0.1666, 0.1666, 0.0571], ["Ga", 0.3338, 0.4995, 0.0558], ["Ga", 0.4992, 0.8325, 0.0566], ["Ga", 0.4996, 0.333, 0.0555], ["Ga", 0.6657, 0.665, 0.0561], ["Ga", 0.8331, 0.9999, 0.0573], ["Ga", 0.6669, 0.1667, 0.0573], ["Ga", 0.8331, 0.4999, 0.0566], ["Ga", 0.0002, 0.8333, 0.0567], ["Ga", 0.0002, 0.3331, 0.0566], ["N", 0.0, 0.5, 0.0708], ["N", 0.1667, 0.8333, 0.0708], ["N", 0.0, 0.0, 0.0708], ["N", 0.1667, 0.3333, 0.0708], ["N", 0.3333, 0.6667, 0.0708], ["N", 0.3333, 0.1667, 0.0708], ["N", 0.5, 0.5, 0.0708], ["N", 0.6667, 0.8333, 0.0708], ["N", 0.5, 0.0, 0.0708], ["N", 0.6667, 0.3333, 0.0708], ["N", 0.8333, 0.6667, 0.0708], ["N", 0.8333, 0.1667, 0.0708], ["Ga", 0.0, 0.5, 0.1136], ["Ga", 0.1667, 0.8333, 0.1136], ["Ga", 0.0, 0.0, 0.1136], ["Ga", 0.1667, 0.3333, 0.1136], ["Ga", 0.3333, 0.6667, 0.1136], ["Ga", 0.3333, 0.1667, 0.1136], ["Ga", 0.5, 0.5, 0.1136], ["Ga", 0.6667, 0.8333, 0.1136], ["Ga", 0.5, 0.0, 0.1136], ["Ga", 0.6667, 0.3333, 0.1136], ["Ga", 0.8333, 0.6667, 0.1136], ["Ga", 0.8333, 0.1667, 0.1136], ["N", 0.1667, 0.6667, 0.1276], ["N", 0.3333, 1.0, 0.1276], ["N", 0.1667, 0.1667, 0.1276], ["N", 0.3333, 0.5, 0.1276], ["N", 0.5, 0.8333, 0.1276], ["N", 0.5, 0.3333, 0.1276], ["N", 0.6667, 0.6667, 0.1276], ["N", 0.8333, 1.0, 0.1276], ["N", 0.6667, 0.1667, 0.1276], ["N", 0.8333, 0.5, 0.1276], ["N", 0.0, 0.8333, 0.1276], ["N", 1.0, 0.3333, 0.1276], ["Ga", 0.1667, 0.6667, 0.1704], ["Ga", 0.3333, 1.0, 0.1704], ["Ga", 0.1667, 0.1667, 0.1704], ["Ga", 0.3333, 0.5, 0.1704], ["Ga", 0.5, 0.8333, 0.1704], ["Ga", 0.5, 0.3333, 0.1704], ["Ga", 0.6667, 0.6667, 0.1704], ["Ga", 0.8333, 1.0, 0.1704], ["Ga", 0.6667, 0.1667, 0.1704], ["Ga", 0.8333, 0.5, 0.1704], ["Ga", 0.0, 0.8333, 0.1704], ["Ga", 1.0, 0.3333, 0.1704], ["N", 0.0, 0.5, 0.1844], ["N", 0.1667, 0.8333, 0.1844], ["N", 0.0, 0.0, 0.1844], ["N", 0.1667, 0.3333, 0.1844], ["N", 0.3333, 0.6667, 0.1844], ["N", 0.3333, 0.1667, 0.1844], ["N", 0.5, 0.5, 0.1844], ["N", 0.6667, 0.8333, 0.1844], ["N", 0.5, 0.0, 0.1844], ["N", 0.6667, 0.3333, 0.1844], ["N", 0.8333, 0.6667, 0.1844], ["N", 0.8333, 0.1667, 0.1844], ["Ga", 0.0, 0.5, 0.2272], ["Ga", 0.1667, 0.8333, 0.2272], ["Ga", 0.0, 0.0, 0.2272], ["Ga", 0.1667, 0.3333, 0.2272], ["Ga", 0.3333, 0.6667, 0.2272], ["Ga", 0.3333, 0.1667, 0.2272], ["Ga", 0.5, 0.5, 0.2272], ["Ga", 0.6667, 0.8333, 0.2272], ["Ga", 0.5, 0.0, 0.2272], ["Ga", 0.6667, 0.3333, 0.2272], ["Ga", 0.8333, 0.6667, 0.2272], ["Ga", 0.8333, 0.1667, 0.2272], ["N", 0.1667, 0.6667, 0.2412], ["N", 0.3333, 1.0, 0.2412], ["N", 0.1667, 0.1667, 0.2412], ["N", 0.3333, 0.5, 0.2412], ["N", 0.5, 0.8333, 0.2412], ["N", 0.5, 0.3333, 0.2412], ["N", 0.6667, 0.6667, 0.2412], ["N", 0.8333, 1.0, 0.2412], ["N", 0.6667, 0.1667, 0.2412], ["N", 0.8333, 0.5, 0.2412], ["N", 0.0, 0.8333, 0.2412], ["N", 1.0, 0.3333, 0.2412], ["H", 0.3333, 1.0, 0.2635], ["H", 0.1667, 0.1667, 0.2635], ["H", 0.3333, 0.5, 0.2635], ["H", 0.5, 0.8333, 0.2635], ["H", 0.6667, 0.6667, 0.2635], ["H", 0.6667, 0.1667, 0.2635], ["H", 0.8333, 0.5, 0.2635], ["H", 0.0, 0.8333, 0.2635], ["H", 1.0, 0.3333, 0.2635], ["O", 0.4917, 0.1188, 0.9101], ["Ta", 0.1598, 0.1553, 0.9376], ["O", 0.8304, 0.8468, 0.9129], ["O", 0.483, 0.0202, 0.7778], ["Ta", 0.4796, 0.4573, 0.9143], ["O", 0.9911, 0.4955, 0.9605], ["O", 0.2965, 0.648, 0.9599], ["Ta", 0.474, 0.5099, 0.8509], ["O", 0.4673, 0.5115, 0.6523], ["O", 0.9963, 0.8734, 0.7011], ["O", 0.2951, 0.7586, 0.8066], ["O", 0.6189, 0.1192, 0.6875], ["Ta", 0.4164, 0.9481, 0.8176], ["O", 0.0945, 0.0685, 0.8488], ["O", 0.9061, 0.7714, 0.8685], ["O", 0.8776, 0.1943, 0.6521], ["O", 0.9822, 0.6301, 0.7593], ["Ta", 0.8276, 0.6309, 0.8363], ["O", 0.6979, 0.4626, 0.8102], ["O", 0.1817, 0.389, 0.6537], ["O", 0.1103, 0.4925, 0.8531], ["O", 0.272, 0.113, 0.961], ["Ta", 0.2004, 0.4526, 0.7386], ["Ta", 0.316, 0.986, 0.8934], ["O", 0.2717, 0.8115, 0.9111], ["O", 0.4242, 0.1199, 0.7222], ["O", 0.3592, 0.856, 0.6997], ["Ta", 0.3695, 0.2748, 0.7311], ["O", 0.6686, 0.3474, 0.653], ["O", 0.5234, 0.3606, 0.7041], ["O", 0.8737, 0.3483, 0.7031], ["Ta", 0.6462, 0.1468, 0.9335], ["O", 0.2332, 0.8415, 0.7552], ["O", 0.6874, 0.5388, 0.9133], ["O", 0.3759, 0.5896, 0.8317], ["Ta", 0.001, 0.3573, 0.6749], ["O", 0.696, 0.0271, 0.9132], ["O", 0.9781, 0.6196, 0.9097], ["O", 0.9813, 0.011, 0.9611], ["O", 0.9509, 0.7505, 0.8083], ["Be", 0.8532, 0.3995, 0.9454], ["O", 0.7234, 0.3508, 0.7552], ["O", 0.5145, 0.3978, 0.8762], ["O", 0.2175, 0.3006, 0.7552], ["O", 0.327, 0.1296, 0.867], ["O", 0.1375, 0.9779, 0.905], ["Ta", 0.9651, 0.9701, 0.8774], ["Ta", 0.8572, 0.6879, 0.9203], ["O", 0.2292, 0.9427, 0.812], ["Ta", 0.5357, 0.2285, 0.6791], ["O", 0.3082, 0.2875, 0.9137], ["Ta", 0.2783, 0.1413, 0.8291], ["Ta", 0.195, 0.5324, 0.8162], ["O", 0.4616, 0.9317, 0.6525], ["O", 0.5286, 0.0285, 0.9618], ["O", 0.1569, 0.2915, 0.9603], ["O", 0.993, 0.1056, 0.9095], ["Ta", 0.0465, 0.1745, 0.7804], ["O", 0.1651, 0.8093, 0.656], ["Ta", 0.9909, 0.7318, 0.6789], ["Be", 0.3156, 0.8154, 0.6661], ["O", 0.9966, 0.5015, 0.6526], ["Ta", 0.8955, 0.4593, 0.7378], ["O", 0.8707, 0.2591, 0.8626], ["Ta", 0.5874, 0.9281, 0.6876], ["Ta", 0.3596, 0.5518, 0.6768], ["O", 0.684, 0.8475, 0.9612], ["Ta", 0.1638, 0.6569, 0.9368], ["O", 0.8179, 0.1448, 0.9602], ["O", 0.3622, 0.3387, 0.8281], ["O", 0.7038, 0.3185, 0.9601], ["O", 0.8265, 0.9923, 0.8592], ["O", 0.5741, 0.9409, 0.7303], ["O", 0.8021, 0.0016, 0.6964], ["O", 0.6573, 0.6382, 0.8398], ["O", 0.9672, 0.0588, 0.7463], ["O", 0.3103, 0.6688, 0.6525], ["O", 0.9823, 0.0285, 0.6569], ["Ta", 0.1137, 0.7529, 0.7887], ["O", 0.3566, 0.9206, 0.859], ["O", 0.8797, 0.0916, 0.8034], ["O", 0.1764, 0.5237, 0.7011], ["O", 0.8465, 0.679, 0.9599], ["O", 0.8522, 0.6889, 0.6526], ["O", 0.0527, 0.5775, 0.8062], ["O", 0.2044, 0.1351, 0.7133], ["O", 0.0536, 0.2489, 0.7019], ["Ta", 0.4113, 0.9546, 0.7371], ["O", 0.8735, 0.518, 0.8581], ["O", 0.3823, 0.158, 0.6543], ["O", 0.4437, 0.5722, 0.89], ["O", 0.5035, 0.7244, 0.691], ["O", 0.4669, 0.1599, 0.8196], ["O", 0.4908, 0.4898, 0.9554], ["O", 0.9202, 0.5914, 0.706], ["O", 0.1113, 0.4949, 0.9095], ["O", 0.1477, 0.1032, 0.7945], ["O", 0.4574, 0.2851, 0.7675], ["Be", 0.8399, 0.0284, 0.6618], ["O", 0.2728, 0.5748, 0.7684], ["Ta", 0.7831, 0.1153, 0.8346], ["Ta", 0.9632, 0.4399, 0.883], ["Ta", 0.6171, 0.2911, 0.7922], ["O", 0.5921, 0.9795, 0.8331], ["O", 0.009, 0.3845, 0.7516], ["O", 0.1348, 0.7796, 0.961], ["O", 0.3538, 0.4468, 0.7142], ["Ta", 0.8133, 0.9882, 0.9381], ["O", 0.7342, 0.231, 0.8089], ["Ta", 0.001, 0.0561, 0.7057], ["O", 0.115, 0.3459, 0.8039], ["O", 0.821, 0.3286, 0.9146], ["O", 0.6899, 0.9166, 0.6503]]}, "definitions": "The barrier for holes is the channel's valence edge less the insulator's, and that for electrons is the insulator's conduction edge less the channel's. By our own rule, the glass's valence edge passes over one filled level for every 20 anions, which in oxides usually puts it 0.2 to 0.7 eV under the highest, and with nitrogen can put it further. Its conduction edge passes over up to as many empty levels that are spread over fewer than ten atoms.", "run_times": ["r²SCAN and HSE06 on the channel's crystal (4 atoms): 11 s on 16 vCPUs (Intel Xeon).", "melt, quench and vibrations of the glass with PET-MAD, 6 runs (97 atoms): 1,395 to 1,918 s each on 4 vCPUs (AMD EPYC).", "r²SCAN relaxation of the glass in the DFT code, 6 runs (97 atoms): 263 to 558 s each on 16 vCPUs (AMD EPYC, Intel Xeon).", "levels of the glass in the DFT code, once with HSE06 and twice with dielectric-dependent PBE0, 6 runs (97 atoms): 185 to 330 s each on 16 vCPUs (AMD EPYC).", "melt and quench of the insulator on the channel with PET-MAD, 10 runs (281 atoms): 1,075 to 1,841 s each on 16 vCPUs (AMD EPYC).", "r²SCAN relaxation of the stack in the DFT code, 10 runs (371 atoms): 356 to 1,646 s each on 16 vCPUs (Intel Xeon)."]}